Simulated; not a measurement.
{"formula": "Sr3Ga3SbSi2O14", "space_group": "P321", "property": "Raman spectrum", "method": {"name": "harmonic modes at Γ, from force constants, Born charges and Raman tensors by perturbation theory in r²SCAN, with Placzek's formula for a powder's areas at 532 nm and 300 K, off resonance", "program": "The DFT code, with our own scripts for the modes, their symmetries and their areas", "known_error": "In our tests on 40 insulators, half of 110 measured Raman lines were met within 1.4%, and nine in ten within 7%; the line of largest area was the one that is measured strongest in 8 of 10 crystals (whose spectra we took from memory), and no efficiency was set against a measured one."}, "notes": ["Strongest means of largest area. Widths aren't calculated, and a narrow line may stand taller.", "Only a few kinds of bond are examined in naming a mode's motion, so it may also stretch others.", "The values leave out spin–orbit coupling.", "The remaining notes are on the crystal's structure and ground state.", "The gap in r²SCAN is typically 20 to 30% too narrow, by our tests."], "structure": {"cell": {"a": 8.286, "c": 5.091}, "sites": [["Sr", "3e", 0.4324, 0, 0], ["Ga", "3f", 0.7493, 0, 0.5], ["Sb", "1a", 0, 0, 0], ["Si", "2d", "1/3", "2/3", 0.4674], ["O", "2d", "1/3", "2/3", 0.7812], ["O", "6g", 0.094, 0.2223, 0.7711], ["O", "6g", 0.1681, 0.6952, 0.3348]], "relaxed_in": "r²SCAN", "starting_structure": "a calculated one from the Materials Cloud three-dimensional crystals database, as copied in the data set Massive Atomic Diversity"}, "values": {"lines_allowed_by_symmetry": 32, "strongest_line_cm-1": 557, "strongest_line_percent_of_area": 36, "strongest_line_efficiency_1e-9_per_cm_per_sr": 59, "total_efficiency_1e-9_per_cm_per_sr": 160, "lines": [{"frequency_cm-1": 99, "symmetry": "E", "area_percent_of_strongest": "<1", "kinetic_energy_and_motion": "Sr 64%, O 16%, Ga 15%"}, {"frequency_cm-1": 115, "symmetry": "E", "area_percent_of_strongest": 2, "kinetic_energy_and_motion": "Sr 62%, Ga 19%"}, {"frequency_cm-1": 122, "symmetry": "E", "area_percent_of_strongest": 13, "kinetic_energy_and_motion": "Sr 44%, Ga 25%, O 25%"}, {"frequency_cm-1": 125, "symmetry": "A1", "area_percent_of_strongest": 5, "kinetic_energy_and_motion": "Sr 84%"}, {"frequency_cm-1": 145, "symmetry": "E", "area_percent_of_strongest": 1, "kinetic_energy_and_motion": "Sr 44%, O 26%, Ga 20%"}, {"frequency_cm-1": 155, "symmetry": "E", "area_percent_of_strongest": 4, "kinetic_energy_and_motion": "O 42%, Sb 23%, Sr 18%"}, {"frequency_cm-1": 194, "symmetry": "E", "area_percent_of_strongest": 1, "kinetic_energy_and_motion": "O 63%, Ga 17%"}, {"frequency_cm-1": 197, "symmetry": "E", "area_percent_of_strongest": 5, "kinetic_energy_and_motion": "O 53%, Sr 23%"}, {"frequency_cm-1": 199, "symmetry": "A1", "area_percent_of_strongest": 1, "kinetic_energy_and_motion": "O 55%, Ga 36%"}, {"frequency_cm-1": 208, "symmetry": "A1", "area_percent_of_strongest": 10, "kinetic_energy_and_motion": "O 56%, Si 22%; shifts SiO₄ groups"}, {"frequency_cm-1": 231, "symmetry": "E", "area_percent_of_strongest": "<1", "kinetic_energy_and_motion": "Ga 53%, O 43%"}, {"frequency_cm-1": 239, "symmetry": "A1", "area_percent_of_strongest": 10, "kinetic_energy_and_motion": "O 83%"}, {"frequency_cm-1": 261, "symmetry": "E", "area_percent_of_strongest": 4, "kinetic_energy_and_motion": "O 61%, Ga 33%"}, {"frequency_cm-1": 294, "symmetry": "E", "area_percent_of_strongest": 7, "kinetic_energy_and_motion": "O 86%"}, {"frequency_cm-1": 315, "symmetry": "E", "area_percent_of_strongest": 7, "kinetic_energy_and_motion": "O 75%, Sb 15%"}, {"frequency_cm-1": 327, "symmetry": "E", "area_percent_of_strongest": 2, "kinetic_energy_and_motion": "O 83%"}, {"frequency_cm-1": 339, "symmetry": "A1", "area_percent_of_strongest": 10, "kinetic_energy_and_motion": "O 69%, Ga 28%"}, {"frequency_cm-1": 446, "symmetry": "E", "area_percent_of_strongest": 2, "kinetic_energy_and_motion": "O 85%; bends SiO₄ groups"}, {"frequency_cm-1": 449, "symmetry": "E", "area_percent_of_strongest": 2, "kinetic_energy_and_motion": "O 95%; bends SiO₄ groups"}, {"frequency_cm-1": 500, "symmetry": "E", "area_percent_of_strongest": 2, "kinetic_energy_and_motion": "O 94%"}, {"frequency_cm-1": 529, "symmetry": "E", "area_percent_of_strongest": 1, "kinetic_energy_and_motion": "O 70%, Si 18%"}, {"frequency_cm-1": 544, "symmetry": "E", "area_percent_of_strongest": "<1", "kinetic_energy_and_motion": "O 61%, Si 28%; bends SiO₄ groups"}, {"frequency_cm-1": 557, "symmetry": "A1", "area_percent_of_strongest": 100, "kinetic_energy_and_motion": "O 99%"}, {"frequency_cm-1": 590, "symmetry": "E", "area_percent_of_strongest": 5, "kinetic_energy_and_motion": "O 74%"}, {"frequency_cm-1": 599, "symmetry": "A1", "area_percent_of_strongest": 58, "kinetic_energy_and_motion": "O 79%, Si 18%; bends SiO₄ groups"}, {"frequency_cm-1": 665, "symmetry": "E", "area_percent_of_strongest": "<1", "kinetic_energy_and_motion": "O 91%; stretches Ga–O"}, {"frequency_cm-1": 729, "symmetry": "E", "area_percent_of_strongest": 2, "kinetic_energy_and_motion": "O 91%; stretches Ga–O"}, {"frequency_cm-1": 758, "symmetry": "A1", "area_percent_of_strongest": 7, "kinetic_energy_and_motion": "O 98%; stretches Ga–O"}, {"frequency_cm-1": 878, "symmetry": "E", "area_percent_of_strongest": "<1", "kinetic_energy_and_motion": "O 64%, Si 36%; stretches Si–O antisymmetrically"}, {"frequency_cm-1": 895, "symmetry": "A1", "area_percent_of_strongest": 7, "kinetic_energy_and_motion": "O 98%; stretches Si–O symmetrically"}, {"frequency_cm-1": 932, "symmetry": "E", "area_percent_of_strongest": "<1", "kinetic_energy_and_motion": "O 67%, Si 33%; stretches Si–O antisymmetrically"}, {"frequency_cm-1": 999, "symmetry": "A1", "area_percent_of_strongest": 7, "kinetic_energy_and_motion": "O 57%, Si 43%; stretches Si–O antisymmetrically"}], "optical_modes_by_where_symmetry_allows_them": {"Raman": "10A1", "infrared": "12A2", "Raman and infrared": "22E"}, "mean_electronic_permittivity": 3.1}, "ground_state": {"method": "r²SCAN", "program": "dft", "energy_above_hull_meV_per_atom": 0, "magnetic_order": "none"}, "notes_on_the_results": {"notes": ["In the vibration at 557 cm⁻¹, with the largest move of an atom taken as 0.1 Å, the first-order changes of length include −0.01 to +0.05 Å for Ga–O (1.83 to 1.86 Å long, and changing most at 1.83), +0.05 Å for Sb–O (1.98 Å long) and −0.10 to 0.00 Å for Sr–O (2.52 to 2.92 Å long, and changing most at 2.52).", "For the three strongest lines, the sites with at least 15% of the kinetic energy are: O2 (99%) in the A1 line at 557 cm⁻¹; O3 (64%) and Si (18%) in the A1 line at 599 cm⁻¹; Sr (44%), Ga (25%) and O2 (19%) in the E line at 122 cm⁻¹. An element's sites are numbered in the structure's order.", "Polar modes are given at their transverse frequencies, with only the Raman area that is scattered within about 15 cm⁻¹ of those. Their longitudinal and oblique waves scatter at other frequencies, up to 1032 cm⁻¹, and are left out of the lines, the total and the shares.", "A separate calculation of its harmonic spectrum, by frozen waves, found no imaginary mode at its own wavevectors."]}, "run_times": {"this_property": ["r²SCAN DFPT Γ-point phonons, permittivity and Born charges with their ground state (23 atoms, 36 k-points, further k-points of its own for the field's response): 61 s on 16 vCPUs (AMD EPYC).", "r²SCAN DFPT Raman tensors and χ⁽²⁾ with their ground state (23 atoms, 12 k-points, 45-point k-mesh for the density and further k-points of its own for the field's response): 3.8 min on 16 vCPUs (AMD EPYC).", "Together these used 77 vCPU-minutes."]}}